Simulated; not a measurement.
{"formula": "PtBi2", "space_group": "P31m", "property": "Bader charges", "method": {"name": "r²SCAN+rVV10, with Bader's analysis of the density", "program": "our DFT code", "known_error": "In our tests on over 100 crystals, our DFT code's and VASP's mean charges of an element differed by 0.01 e in the median, and by about 0.3 e at most, in perchlorates, where our DFT code's match a calculation with all the electrons."}, "notes": ["Sites are numbered by element in the order of the structure's list, and are given only where an element's atoms differ by 0.05 e or more.", "A Bader charge is not an oxidation state: in a salt it's usually smaller, and in an alloy it also counts how the atoms share the space.", "Our own script averages the atoms' charges, and gives any maximum of the density on a bond between two like atoms of a non-metal or metalloid to those atoms.", "Electrons between the atoms, as in an electride, count as an atom's unless the density has a maximum there.", "The values leave out spin–orbit coupling.", "The remaining notes are on the crystal's structure and ground state.", "A real form can lie above another if it is made at high pressure or temperature. DFT can also misrank two forms, as r²SCAN puts rutile above anatase, and hcp Co above bcc."], "structure": {"cell": {"a": 6.596, "c": 6.213}, "sites": [["Pt", "3c", 0.2652, 0, 0], ["Bi", "1a", 0, 0, 0.3385], ["Bi", "2b", "1/3", "2/3", 0.2174], ["Bi", "3c", 0.6123, 0, 0.729]], "relaxed_in": "r²SCAN+rVV10", "starting_structure": "a calculated one from the Materials Project"}, "values": {"mean_charges_e": {"Pt": -0.84, "Bi": 0.42}, "charges_of_unlike_sites_e": {"Bi1": 0.39, "Bi2": 0.5, "Bi3": 0.38}, "mean_basin_volumes_Å3": {"Pt": 22.3, "Bi": 27.9}}, "ground_state": {"method": "r²SCAN+rVV10", "program": "our DFT code", "energy_above_hull_meV_per_atom": 51, "magnetic_order": "none"}, "notes_on_the_results": {"notes": ["The remaining notes are on the crystal's structure and ground state.", "The crystal lies 51 meV per atom above another structure of this formula, one from the Materials Project in space group Pbca."]}, "run_times": {"this_property": ["Our DFT code, r²SCAN+rVV10 single point with Bader charges (9 atoms, 8×8×8 k-mesh): 22 s on 16 vCPUs (AMD EPYC)."]}}